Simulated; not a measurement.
{"formula": "Ba6PdSb2", "space_group": "P-62m", "property": "Mössbauer parameters", "of": {"nucleus": "121Sb"}, "method": {"name": "r²SCAN+rVV10", "program": "dft", "known_error": "In our tests its isomer shifts missed 16 measured ones by 0.5 mm/s on average, and its quadrupole couplings missed 83 measured ones of various elements, three of them Sb's, by 10% in the median."}, "notes": ["The parameters are for atoms at rest. Velocities are for the γ ray of 37.13 keV. The coupling is eQVzz, for the ground level's tabulated quadrupole moment Q of −543 mb (Stone, IAEA, INDC(NDS)-0833, 2021).", "The hyperfine field rests on the calculated magnetic order, leaves out its orbital and dipolar parts, and isn't given as a value. At Sb in Pd₂MnSb it was 15% too large (Phys. Rev. C 13, OSTI 7362589).", "The isomer shift is against InSb, from the density at the nucleus by a straight line that is fitted to the measured shifts of 16 sites. In our tests that line put InSb itself at +0.47 mm/s, and not at zero. How well it ranks similar crystals hasn't been tested.", "Spin–orbit coupling is left out, which can move the gradients at and beside Sb. In our tests it moved some heavy elements' by next to nothing, and Bi's in Bi₂Se₃ by over half.", "The gradients are those of the magnetic state, whose order, uneven filling of the orbitals or slight distortion can give a site a gradient or an asymmetry that the structure's symmetry forbids."], "caution": "The crystal's structure or ground state is in some doubt; see the notes after the results.", "structure": {"cell": {"a": 9.108, "c": 4.974}, "sites": [["Ba", "3f", 0.4249, 0, 0], ["Ba", "3g", 0.7546, 0, 0.5], ["Pd", "1a", 0, 0, 0], ["Sb", "2d", "1/3", "2/3", 0.5]], "relaxed_in": "r²SCAN+rVV10", "starting_structure": "a calculated one from the Alexandria database"}, "values": {"sites": {"Sb": {"isomer_shift_mm_per_s": 1.17, "quadrupole_coupling_mm_per_s": 0.7, "Vzz_1e21_V_per_m2": -1.61, "asymmetry": 0, "Vzz_axis": "along c", "contact_hyperfine_field_T": null}}}, "ground_state": {"method": "r²SCAN+rVV10", "program": "dft", "energy_above_hull_meV_per_atom": 79, "magnetic_order": "ferromagnetic", "kind_of_order_is_decided_in_this_method": false}, "notes_on_the_results": {"notes": ["At Sb the calculation gives a contact hyperfine field of +1.8 T, counted as positive along the crystal's net spin moment.", "By Löwdin's projections, Sb's valence shell holds 1.51 s and 3.90 p electrons, of which the p orbital along the axis of Vzz holds 1.33 electrons, and the two across it 1.28 each on average. These counts move charge from anions to cations, so they compare only between sites with like neighbours, and to about 0.03 electron. In our tests an imbalance of under 0.2 electron followed the gradient poorly. In a few test crystals an s electron was worth about −19 mm/s of shift, and a p electron +1.", "The remaining notes are on the crystal's structure and ground state.", "The magnetic order is undecided, since the lowest states are too close to rank with confidence. DFT often gives a metal weak moments that the real one lacks, so this one's may not be real."]}, "run_times": {"this_property": ["r²SCAN+rVV10 single point with electric field gradients, 2 runs (9 atoms, spin-polarised): 79 s (637 k-points) and 2.8 min (1,377 k-points) on 16 vCPUs (AMD EPYC).", "r²SCAN+rVV10 single point (9 atoms, 360 k-points, spin-polarised): 1.7 min on 16 vCPUs (AMD EPYC).", "Together these used 93 vCPU-minutes."]}}